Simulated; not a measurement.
{"formula": "BN", "space_group": "P6_3/mmc", "property": "point defect", "of": {"defect": "N vacancy"}, "method": {"name": "r²SCAN+rVV10 supercell at one k-point, searched from several starting structures in PBEsol, corrected for its size, and set against HSE06's band edges", "program": "VASP 6.6.1, with our DFT code for the band edges and the permittivity, and pydefect 0.10.1 for the correction", "known_error": "Seven anion vacancies' levels were 0.6 eV from measured ones on average; formation energies were 0.5 eV off for Schottky and Frenkel pairs, nearly all in halides, and a like calculation of neutral oxygen vacancies was 0.8 eV off."}, "notes": ["Charges from +3 to −1 were calculated, in a supercell of 80 atoms whose images lie 9.6 Å apart. There, at one mean-value k-point, away from Γ, VASP relaxed twelve defect structures with PBEsol, and then, with r²SCAN+rVV10, the best at each charge that the defect held. A relaxation stops, often at its first step in the second functional, once it is predicted to gain under 4 meV more in the first or 8 meV in the second, and that gain is counted. One that runs out of steps may have up to 50 meV left. The size correction (after Kumagai and Oba) uses a static permittivity of 2.6 to 6.0 by axis.", "N₂ is taken as no richer than at 1000 K and 1 bar, and all else is at 0 K.", "The remaining notes are on the crystal's structure and ground state.", "The gap in r²SCAN+rVV10 is typically 20 to 30% too narrow, by our tests."], "caution": "Some of these results are doubtful; see the notes after them.", "structure": {"cell": {"a": 2.499, "c": 7.006}, "sites": [["B", "2c", "1/3", "2/3", 0.25], ["N", "2b", 0, 0, 0.25]], "relaxed_in": "r²SCAN+rVV10", "starting_structure": "a calculated one from the Materials Project"}, "values": {"host_band_gap_eV": 4.76, "stable_charges": [1, 0, -1], "transition_levels": [{"charges": "+1/0", "above_valence_band_eV": 2.82, "below_conduction_band_eV": 1.95}, {"charges": "0/-1", "above_valence_band_eV": 3.98, "below_conduction_band_eV": 0.78}], "formation_energy_with_fermi_level_at_valence_band_top_eV": {"+1": 2.54, "0": 5.35, "-1": 9.33}, "formation_energy_with_fermi_level_in_mid_gap_eV": 4.92, "growth_for_these_energies": {"favours_the_defect": "most", "chemical_potentials_from_elements_at_0_K_eV": {"N": -2.79}, "in_equilibrium_with": ["elemental B"]}, "opposite_growth": {"chemical_potentials_from_elements_at_0_K_eV": {"N": -1.03}, "in_equilibrium_with": ["N₂ gas at 1000 K and 1 bar"], "adds_to_formation_energy_eV": 1.76}, "unpaired_electrons": {"+1": 0, "0": 1, "-1": 0}, "capture_of_a_carrier": {"charge_before": 0, "captures": "hole", "zero_phonon_line_eV": 2.82, "relaxation_energy_eV": 0.57, "mean_phonon_energy_meV": 113, "huang_rhys_factor": 5.0, "classical_barrier_to_nonradiative_capture_eV": 2.23, "emission_peak_if_radiative_eV": 2.25, "emission_width_at_300_K_eV": 0.6}}, "ground_state": {"method": "r²SCAN+rVV10", "program": "our DFT code", "energy_above_hull_meV_per_atom": 14, "magnetic_order": "none"}, "notes_on_the_results": {"notes": ["The perfect crystal gains by a distortion that a defect or a carrier set off in another calculation, so it is probably unstable at 0 K, and these numbers are for the undistorted form.", "From another starting structure this defect rearranged the whole cell, so a lower form exists, its energies are upper limits, and its levels may be wrong.", "Aligned by the mean electrostatic potential, HSE06's valence-band top lies 0.51 eV below r²SCAN+rVV10's, and its conduction-band bottom 0.26 eV above r²SCAN+rVV10's, whose gap is 3.99 eV with the supercell's settings. Unless it is said below, a deep level stays put while those edges move, so its depth changes by that edge's shift.", "At a charge of +1, its 3 nearest B (at first 1.44 Å away) move by under 0.05 Å on average. At a charge of 0, with one unpaired electron and 57% of the atoms' spin on three B, its 3 nearest B (at first 1.44 Å away) move about 0.15 Å inwards. At a charge of −1, its 3 nearest B (at first 1.44 Å away) move about 0.25 Å inwards.", "At a charge of 0 the defect can capture a hole from the valence-band top, which frees 2.82 eV. The atoms then move, by 1.2 amu^½ Å in mass-weighted distance, and give 0.57 eV to phonons, so the emission peaks at 2.25 eV. Of that relaxation, 0.15 eV is the correction for the cell's size, mostly for the ions' polarisation beyond it. The motion and its forces are only those within the cell. By the forces that set off that motion, the phonons' mean energy is 113 meV, and so the Huang–Rhys factor is 5.0. That makes the band 0.59 eV wide at half its height in the cold, and 0.60 eV at 300 K. The two states' parabolas cross 2.2 eV up, which is the classical barrier to capture without light. Any error in HSE06's gap passes into these energies. Stiff modes rule the phonons' mean energy, so the Huang–Rhys factor is a lower bound. In our tests in GaN, this method's emission peaks were 0.15 to 0.9 eV too low.", "HSE06 often makes so wide a gap too narrow, by a few tenths of an eV or, in the widest, by over 2 eV, so levels may lie further from one edge or both than is given, and one just inside the true gap may be missed. The edges' error also passes into the formation energies of charged states, and of those with a shallow or localised carrier.", "The remark that a lower form exists rests on a run at a charge of −3, beyond the charges that were calculated here. So a further charge may be stable, but that doesn't show a lower form at any of these.", "The remaining notes are on the crystal's structure and ground state.", "The crystal lies 14 meV per atom above another structure of this formula, a measured one (COD 9008997) in space group P6_3/mmc too but with its atoms arranged differently."]}, "run_times": {"this_property": ["Our DFT code, r²SCAN single point, 2 runs (4 atoms): 4 s (324 k-points) and 4 s (1,350 k-points) on 4 vCPUs (AMD EPYC).", "Our DFT code, r²SCAN single point with band energies, 4 runs (4 atoms): from 4 s (324 k-points, bands at 154 k-points) to 4 s (576 k-points, bands at 4 k-points) on 4 vCPUs (AMD EPYC), summing to 16 s.", "Our DFT code, HSE06 single point with band energies (4 atoms, 192 k-points, bands at 3 k-points): 6 s on 16 vCPUs (AMD EPYC).", "Our DFT code, r²SCAN DFPT Γ-point phonons, permittivity and Born charges with their ground state (4 atoms, 324 k-points, 324-point k-mesh for the density and further k-points of its own for the field's response): 9 s on 4 vCPUs (AMD EPYC).", "pydefect, finite-size charge corrections, 13 runs: 2 to 3 s each on 4 vCPUs (AMD EPYC), summing to 28 s.", "Its runs, timed or not, include those on the perfect crystal, and any on an element, but not those behind its hull of competing phases."]}}